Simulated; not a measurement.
{"title": "Infrared bands of the groups that end InP(100)-(2×2), ending in P dimers with one H each", "sort": "a face's ending", "surface": "InP(100)-(2×2), ending in P dimers with one H each", "series": [{"series": "faces that are ended with H", "what_changes": "the surface", "here": "InP(100)-(2×2), ending in P dimers with one H each"}], "method": {"structures": "The slab was cut from the bulk crystal, with 9 atomic layers and a back of P dimers with one H each, which fills its bands. The lowest 4 layers and their H are held. r²SCAN+rVV10 in our DFT code relaxed the slab. The periodic cell is 11.77 by 11.77 Å at 90°, with about 10 Å of vacuum along z. For this record each method relaxed all but the 36 held atoms again, in that same cell, by our quasi-Newton optimiser on VASP's forces, to 0.015 eV/Å unless a doubt says otherwise.", "dft": "Plane-wave PAW DFT in VASP 6.6.1, with a cutoff of 520 eV, a 2×2 mesh of k-points shifted from Γ by 0.5 and 0.5 of a step, Gaussian smearing of 0.01 eV, a dipole correction, and no spin unless a note says so. A value is r²SCAN+rVV10's unless it names another method.", "vibrations": "Each method's force constants are from central differences of its forces, at ±0.03 Å, or ±0.015 Å for an H on C, N, O, F or another H. Only the atoms whose positions are listed move: the top's ending groups, and usually the atoms that hold them. The others are held in place, and atoms that a translation of the slab relates share their constants.", "bands": "A band gathers nearby modes with one assignment, and gives their summed intensity and their mean wavenumber, weighted by the intensities of r²SCAN+rVV10's modes. Another method's modes, and those with every moving H replaced by D, are matched by overlap, and left out where that is poor. Modes under 300 cm⁻¹ aren't given, nor the slab's own, nor most that are dark because like groups move out of phase. A band's coupling is the kinetic energy that the held neighbours would have as free masses, as a share of its own. It's stated from 4%, where the band is less sure, and the band is left out from 8%, or from 30% for a ligand's own motion. Some that are given still lie among the slab's own phonons, and would mix with them.", "assignments": "Our code makes the assignments, by each bond's share of the potential energy and the bends' kinetic energies. Shares are rough for bends, and for bonds in a ring or a bridge, so a name with a share under half is unsure too. “On” lists a group's bonded neighbours, and a dash says nothing of a bond's order. A force constant is the Cartesian one between the bond's two atoms, along the bond, and not a valence one.", "intensities": "An intensity is the usual double-harmonic one, per mole of cells, for only the named directions of the field. The normal one is from the slope of the whole cell's dipole, so it includes the slab's screening, and is that for a field in the vacuum. That slope is found from the forces in fields of ±0.1 V/Å. The in-plane one sums both directions, from PBEsol's Born charges by perturbation theory, with no dipole correction. These are rough on so few k-points, and what their sum misses zero by is taken off the slab's own heavy atoms. ", "anharmonicity": "“With anharmonicity” is an estimate for stretches of H, which takes each bond as a Morse oscillator whose exponent is from DFT's forces at ±0.06 Å, with one exponent for all of a carbon's H. It's rough for hydrogen-bonded groups."}, "known_errors": ["Against 31 measured bands of groups on semiconductors, r²SCAN+rVV10's wavenumbers (with anharmonicity for stretches of H, and otherwise harmonic) are a median 0.6% off, or 12 cm⁻¹, with 12 too high. 30 are within 6%, and the worst is 7% off. Of 23 differences of 20 cm⁻¹ or more between like bands, 23 have the right sign, and their median error is 30%. That passed our marks, which were a median of 2.5%, nine in ten within 6%, four signs in five, and differences to 50%.", "Intensities weren't checked on surfaces. In 21 measured bands of 8 small gases, r²SCAN+rVV10's are a median 18% off, and lie between 0.7 and 1.6 times the measured ones, which are themselves unsure by 10 to 20%.", "On 10 structures, letting one more shell of atoms move moved the bands above 1200 cm⁻¹ by a median of under 0.1% (at most 0.9%), and moved or split the lower ones by a median 0.7% (at most 7.4%). The former's intensities of over 10 km/mol changed by a median of under 1% (at most 87%).", "On 10 structures, a cutoff of 800 eV with finer grids (or on a metal a finer k-mesh and semicore shells) moved the bands above 1200 cm⁻¹ by a median 0.4% (at most 0.9%), and moved or split the lower ones by a median 0.2% (at most 2.1%). The former's intensities of over 10 km/mol changed by a median 3% (at most 25%).", "Wavenumbers are unscaled, and are for this one structure at rest, with its periodic images moving in phase. Overtones, Fermi resonances, line widths, temperature, other conformers and sites, and coupling to groups that are held are all left out."], "on_this_surface": {"moving_atoms": "P₄H₄", "modes_given": "12 of 24", "bands": [{"assignment": "P–H stretch of PH on two In and P", "at": "P65 P67 P69 P71", "modes": 4, "harmonic_per_cm": {"r²SCAN+rVV10": 2391, "rev-vdW-DF2": 2300, "PBEsol": 2321}, "with_anharmonicity_per_cm": 2297, "harmonic_with_D_per_cm": 1717, "normal_intensity_km_per_mol": {"r²SCAN+rVV10": 11, "rev-vdW-DF2": 13, "PBEsol": 8.1}, "in_plane_intensity_km_per_mol": {"PBEsol": 8.9}, "bond_Å": {"r²SCAN+rVV10": 1.415, "rev-vdW-DF2": 1.429, "PBEsol": 1.429}, "force_constant_eV_per_Å2": 20.2}, {"assignment": "bend of PH on two In and P", "at": "P65 P67 P69 P71", "modes": 4, "harmonic_per_cm": {"r²SCAN+rVV10": 752, "rev-vdW-DF2": 717, "PBEsol": 714}, "harmonic_with_D_per_cm": 542, "normal_intensity_km_per_mol": {"r²SCAN+rVV10": 0.7, "rev-vdW-DF2": 0.9, "PBEsol": 0.8}, "in_plane_intensity_km_per_mol": {"PBEsol": 490}}, {"assignment": "bend of PH on two In and P", "at": "P65 P67 P69 P71", "modes": 4, "harmonic_per_cm": {"r²SCAN+rVV10": 560, "rev-vdW-DF2": 537, "PBEsol": 538}, "range_per_cm": [560, 568], "harmonic_with_D_per_cm": 413, "normal_intensity_km_per_mol": {"r²SCAN+rVV10": 0.0, "rev-vdW-DF2": 0.0, "PBEsol": 0.0}, "in_plane_intensity_km_per_mol": {"PBEsol": 1100}}], "agreement": "rev-vdW-DF2's wavenumbers lie a mean 4.2% below r²SCAN+rVV10's, and it agrees on the order of 1 of 1 pair of bands 20 to 200 cm⁻¹ apart. PBEsol's wavenumbers lie a mean 4.0% below r²SCAN+rVV10's, and it agrees on the order of 1 of 1 pair of bands 20 to 200 cm⁻¹ apart.", "positions_Å": "P65 11.05 3.65 17.28; P67 9.55 -0.71 17.28; P69 3.67 -6.60 17.28; P71 5.16 -2.23 17.28; H77 10.70 3.97 18.61; H78 9.90 -1.02 18.61; H79 4.01 -6.91 18.61; H80 4.82 -1.92 18.61"}, "run_times": ["r²SCAN+rVV10 relaxation in VASP, after a rough warm-up in PBEsol (80 atoms): 1,116 s on 32 vCPUs (Intel Xeon).", "r²SCAN+rVV10 force constants and dipole derivatives by finite differences in VASP, after a rough warm-up in PBEsol (80 atoms): 11,920 s on 32 vCPUs (AMD EPYC).", "r²SCAN+rVV10 forces in two fields along the normal in VASP, after a rough warm-up in PBEsol (80 atoms): 1,278 s on 32 vCPUs (AMD EPYC).", "rev-vdW-DF2 relaxation in VASP, after a rough warm-up in PBEsol (80 atoms): 1,785 s on 16 vCPUs (Intel Xeon).", "rev-vdW-DF2 force constants and dipole derivatives by finite differences in VASP, after a rough warm-up in PBEsol (80 atoms): 10,854 s on 16 vCPUs (AMD EPYC).", "rev-vdW-DF2 forces in two fields along the normal in VASP, after a rough warm-up in PBEsol (80 atoms): 1,233 s on 16 vCPUs (AMD EPYC).", "PBEsol relaxation in VASP, after a rough warm-up in PBEsol (80 atoms): 1,373 s on 16 vCPUs (AMD EPYC).", "PBEsol force constants and dipole derivatives by finite differences in VASP, after a rough warm-up in PBEsol (80 atoms): 6,856 s on 16 vCPUs (AMD EPYC).", "PBEsol Born charges by perturbation theory in VASP, after a rough warm-up in PBEsol (80 atoms): 8,644 s on 16 vCPUs (AMD EPYC).", "PBEsol forces in two fields along the normal in VASP, after a rough warm-up in PBEsol (80 atoms): 912 s on 16 vCPUs (AMD EPYC)."]}